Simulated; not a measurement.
{"formula": "Zr3Ru2Rh", "space_group": "P4/mmm", "property": "orbital make-up of the electronic states", "method": {"name": "r²SCAN, with Löwdin's projections of the states", "program": "our DFT code", "known_error": "In our tests on 61 crystals, our DFT code and VASP agreed within 0.05 eV on a centre and 1 point on a share nine times in ten, but another choice of orbitals often changes a share by 10 to 60% of itself, and typically moves a centre by 0.1 eV, or by 0.3 for an early metal's d and 0.7 for a metal's p."}, "notes": ["Our DFT code projects the states on free atoms' orbitals, made orthogonal by Löwdin's method, and our own script averages over energy, so counts and shares are approximate.", "A shell's centre is the mean energy of the middle 80% of its filled states, over all its element's atoms, and its marks are the means around their 10% and 90% points. Its count includes its share of the bonds, so a formally empty shell has one too.", "Energies are from the Fermi level, and states are counted down to −12 eV, or −17 for Zr 4d. A shell may have gaps between its marks, so its centre is a mean and needn't be a level. Weight in a distant band can pull a mark far out, and the centre too.", "Densities of states are of both spins, and are converged to about 5%, except beside narrow peaks and in dips. Those at the Fermi level are averaged over about 0.1 eV, so beside a steep edge they take in its tail.", "The rest of the states lies in shells that aren't named, such as most elements' outer s, or in no orbital, as between the atoms. Most metals' empty p shells aren't projected on, so their neighbours' counts and shares take in part of that weight."], "values": {"filled_shells": {"Zr 4d": {"electrons_per_atom": 2.9, "centre_eV": -3.14, "lower_mark_eV": -4.7, "upper_mark_eV": -1.0}, "Ru 4d": {"electrons_per_atom": 7.4, "centre_eV": -2.97, "lower_mark_eV": -4.4, "upper_mark_eV": -1.7}, "Rh 4d": {"electrons_per_atom": 8.3, "centre_eV": -3.37, "lower_mark_eV": -4.6, "upper_mark_eV": -1.7}}, "states_at_the_fermi_level_per_eV_per_atom": 0.5, "mean_states_per_eV_per_atom_in_ranges_from_the_fermi_level": {"−1.5 to 0 eV": 0.36, "−0.3 to 0 eV": 0.42, "0 to 0.3 eV": 0.75, "0 to 1.5 eV": 1.19}, "shares_at_the_fermi_level_percent": {"Zr 4d": 45, "Ru 4d": 27, "Rh 4d": 18, "the rest": 11}, "states_at_the_fermi_level_per_eV_per_atom_of_its_element": {"Zr 4d": 0.44, "Ru 4d": 0.4, "Rh 4d": 0.53}}, "structure": {"cell": {"a": 3.275, "c": 9.741}, "sites": [["Zr", "1a", 0, 0, 0], ["Zr", "2g", 0, 0, 0.3322], ["Ru", "2h", 0.5, 0.5, 0.168], ["Rh", "1d", 0.5, 0.5, 0.5]], "relaxed_in": "r²SCAN", "starting_structure": "a calculated one from the Alexandria database"}, "ground_state": {"method": "r²SCAN", "program": "our DFT code", "energy_above_hull_meV_per_atom": 26, "magnetic_order": "none"}, "notes_on_the_results": {"notes": ["Within 1.5 eV of the Fermi level the density of states, per eV and atom and averaged over about 0.1 eV, is highest (1.41) at the upper end of that range. Within 1.5 eV of the Fermi level it is lowest (0.28) at −0.50 eV."]}, "run_times": {"this_property": ["Our DFT code, r²SCAN single point with density of states (6 atoms, 484 k-points, 2,800-point k-mesh for the density of states): 36 s on 4 vCPUs (AMD EPYC)."]}}